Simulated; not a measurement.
{"formula": "CsLiP2O6", "space_group": "Fdd2", "property": "relaxed structure and formation energy", "method": {"name": "r²SCAN", "program": "dft", "known_error": "On oxides and halides in our tests, it missed measured formation enthalpies by 0.07 eV per atom and volumes by 1% on average. Its competing phases and elements may have used any of our builds. Put on one zero, their energies agreed within 0.13 meV per atom in nine of ten, but about one magnetic run in fifty ended in another state."}, "notes": ["A learned potential took the relaxation's first steps, and DFT finished it. No distortion of lower symmetry was looked for, except any that an order of spins or orbitals brings, so the crystal may be unstable against one.", "The hull is built from a list of measured and predicted phases of these elements, in the same method. Most of those were relaxed by a learned potential and then loosely by DFT, which in a few left the potential's cell as it was.", "A label such as Cs1 counts that element's sites, in the structure's order.", "The formation energy is relative to bcc Cs, bcc Li, black P (measured enthalpies usually start from red P or else from white P, which lies higher) and O₂ molecules.", "Our list of phases has no other structure of this formula, so none was compared.", "The gap in r²SCAN is typically 20 to 30% too narrow, by our tests."], "structure": {"cell": {"a": 18.998, "b": 19.505, "c": 13.185}, "sites": [["Cs", "16b", 0.0014, 0.1281, 0], ["Cs", "16b", 0.1239, 0.2706, 0.7704], ["Li", "16b", 0.0199, 0.0942, 0.2793], ["Li", "16b", 0.1027, 0.0127, 0.8045], ["P", "16b", 0.0096, 0.3413, 0.0013], ["P", "16b", 0.0207, 0.387, 0.2182], ["P", "16b", 0.0792, 0.2469, 0.2548], ["P", "16b", 0.1194, 0.4738, 0.7213], ["O", "16b", 0.0113, 0.3881, 0.9128], ["O", "16b", 0.0199, 0.3059, 0.2408], ["O", "16b", 0.0276, 0.39, 0.0964], ["O", "16b", 0.0436, 0.1817, 0.2285], ["O", "16b", 0.0501, 0.0874, 0.7477], ["O", "16b", 0.0536, 0.2784, 0.003], ["O", "16b", 0.0626, 0.426, 0.6894], ["O", "16b", 0.0707, 0.1794, 0.529], ["O", "16b", 0.0847, 0.4201, 0.2603], ["O", "16b", 0.0877, 0.2539, 0.3761], ["O", "16b", 0.1015, 0.0332, 0.2871], ["O", "16b", 0.1041, 0.016, 0.9532]], "relaxed_in": "r²SCAN", "before_relaxation": {"source": "a measured one from the Crystallography Open Database", "space_group": "Fdd2", "cell": {"a": 19.009, "b": 19.402, "c": 13.18}, "sites": [["Cs", "16b", 0.0013, 0.128, 0], ["Cs", "16b", 0.1244, 0.2668, 0.7681], ["Li", "16b", 0.0214, 0.096, 0.2818], ["Li", "16b", 0.1019, 0.0146, 0.8038], ["P", "16b", 0.0091, 0.342, 0.0002], ["P", "16b", 0.0212, 0.3859, 0.2154], ["P", "16b", 0.0803, 0.2472, 0.2544], ["P", "16b", 0.1193, 0.4738, 0.7196], ["O", "16b", 0.0115, 0.3905, 0.9152], ["O", "16b", 0.0214, 0.305, 0.2404], ["O", "16b", 0.0251, 0.3892, 0.0935], ["O", "16b", 0.0446, 0.1816, 0.2317], ["O", "16b", 0.0499, 0.0882, 0.7502], ["O", "16b", 0.0534, 0.2798, 0.0028], ["O", "16b", 0.0633, 0.4261, 0.689], ["O", "16b", 0.0694, 0.1805, 0.5287], ["O", "16b", 0.0851, 0.4207, 0.2548], ["O", "16b", 0.0904, 0.2556, 0.3765], ["O", "16b", 0.1007, 0.0314, 0.2858], ["O", "16b", 0.1034, 0.0161, 0.9492]]}}, "values": {"formation_energy_eV_per_atom": -2.467, "energy_above_hull_meV_per_atom": 0, "cohesive_energy_eV_per_atom": 5.07, "band_gap_eV": 6.18, "gap_is_direct": true, "least_direct_gap_eV": 6.18, "density_g_per_cm3": 3.24, "volume_Å3_per_atom": 15.27, "magnetic_order": "none", "dimensions_of_bonding": 3, "is_polar": true, "nearest_neighbours_Å": {"P–O": 1.48, "Li–O": 1.89, "Cs–O": 2.97}, "neighbours": {"Cs1": "11 O at 2.97 to 3.68 Å [2 more O at 4.02 to 4.12 Å]", "Cs2": "15 O at 3.12 to 3.85 Å and 2 Li at 3.77 and 3.80 Å [1 more O at 4.28 Å]", "Li1 and Li2": "4 O at 1.89 to 2.00 Å [LiO₄ tetrahedron, angles 99 to 122°]", "P1, P2, P3 and P4": "4 O at 1.48 to 1.62 Å", "O1 and O5": "1 P at 1.48 to 1.49 Å, 1 Li at 1.89 to 1.92 Å and 3 Cs at 3.46 to 3.85 Å", "O2, O8 and O10": "2 P at 1.61 to 1.62 Å (134 to 142° apart) and 1 Cs at 3.14 to 3.29 Å", "O3": "2 P at 1.61 Å (138° apart) and 2 Cs at 3.32 and 3.54 Å", "O4, O6 and O11": "1 P at 1.48 to 1.49 Å, 1 Li at 1.89 to 1.96 Å and 2 Cs at 3.10 to 3.37 Å", "O7, O9 and O12": "1 P at 1.48 to 1.49 Å, 1 Li at 1.93 to 2.00 Å and 2 Cs (1 at 2.97 to 3.22 and 1 at 3.42 to 3.68 Å)"}, "shortest_distances_of_other_pairs_Å": {"Cs–P": 3.74, "Li–Li": 3.75, "Cs–Li": 3.76}, "lowest_mixture_of_other_formulas": [{"formula": "CsPO3", "space_group": "P2_1/c", "share_of_atoms": 0.5, "formation_energy_eV_per_atom": -2.452, "structure_is_from": "the Materials Project"}, {"formula": "LiPO3", "space_group": "P2/c", "share_of_atoms": 0.5, "formation_energy_eV_per_atom": -2.458}], "energy_above_that_mixture_meV_per_atom": -12}, "measured": ["Measured at an unlisted temperature: a = 19.009 Å, b = 19.402 Å and c = 13.180 Å (Baiheti et al., Journal of Solid State Chemistry, 2018; COD 1560793). The relaxed volume is 0.5% larger. In the measured cell, the relaxed fractional coordinates put every atom within 0.08 Å of its measured place.", "Measured: volume 15.28 Å³/atom (diffraction).", "Measured: volume 15.19 Å³/atom (296 K, diffraction)."], "notes_on_the_results": {"notes": ["Through its 4 O, each Li shares corners with 4 P. Through its 4 O, each P shares corners with 2 Li and 2 P (P–O–P 134 to 142°). That count leaves out Cs.", "The relaxed crystal is itself among the listed phases, one from the Materials Project, and the Materials Project or the COD lists a sample in its space group.", "No moments survive from a start with parallel spins.", "The band gap is direct, at Γ. The valence bands are as high at a point near k = (0.33, 0, 0), to within 0.01 eV. Here k is in the reciprocal axes of the conventional cell."]}, "run_times": {"relaxation_and_ground_state": ["The learned potential PET-MAD, first guess at the structure, which DFT may not use (80 atoms): 29 s on 4 vCPUs (AMD EPYC).", "r²SCAN single point, 2 runs (80 atoms): 23 s (2×2×2 k-mesh, spin-polarised) and 34 s (32 k-points) on 16 vCPUs (AMD EPYC).", "r²SCAN relaxation (80 atoms, 2×2×2 k-mesh, 7 steps): 30 s on 16 vCPUs (AMD EPYC).", "r²SCAN single point with band energies, 2 runs (80 atoms, 2×2×2 k-mesh): 23 s (bands at 4 k-points) and 60 s (bands at 35 k-points) on 16 vCPUs (AMD EPYC).", "Together these used 47 vCPU-minutes."]}}